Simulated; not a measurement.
{"formula": "Y3IrAl3Ge2", "space_group": "P-62m", "property": "plasma frequency and Fermi velocity", "method": {"name": "r²SCAN", "program": "The DFT code and BoltzTraP2 26.3.1", "known_error": "In our tests on 28 metals, its plasma frequencies missed the measured ones by 13% in the median and were mostly too high, most of all in the magnets Fe and FeSn, at 1.7 and 2.6 times the measured."}, "notes": ["BoltzTraP2 interpolated the bands from 126 irreducible k-points. The sums over the Fermi surface are at 300 K, without spin–orbit coupling. The plasma frequency is Drude's, unscreened. All electrons are taken to have one mean free path λ, which isn't calculated. Correlations that make electrons heavier are left out."], "values": {"plasma_frequency_eV": 2.78, "rms_fermi_velocity_1e5_m_per_s": 4.94, "resistivity_times_mean_free_path_1e-16_ohm_m2": 32.4, "lowest_plasma_frequency_eV": 2.56, "highest_plasma_frequency_eV": 3.18, "resistivity_times_mean_free_path_along_best_axis_1e-16_ohm_m2": 22.5, "resistivity_times_mean_free_path_along_worst_axis_1e-16_ohm_m2": 41.5}, "structure": {"cell": {"a": 6.956, "c": 4.227}, "sites": [["Y", "3f", 0.4145, 0, 0], ["Ir", "1a", 0, 0, 0], ["Al", "3g", 0.7729, 0, 0.5], ["Ge", "2d", "1/3", "2/3", 0.5]], "relaxed_in": "r²SCAN", "starting_structure": "a calculated one from the Open Quantum Materials Database"}, "ground_state": {"method": "r²SCAN", "program": "dft", "energy_above_hull_meV_per_atom": 0, "magnetic_order": "none"}, "notes_on_the_results": {"notes": ["The plasma frequency is 2.56 eV in the ab plane and 3.18 along c, with a root mean square of 2.78. On their own k-mesh, these sums have 0.24 states per eV and atom at the Fermi level.", "The resistivity times λ is 41.5 × 10⁻¹⁶ Ω m² in the ab plane and 22.5 along c, with a harmonic mean of 32.4."]}, "run_times": {"this_property": ["r²SCAN single point with band energies (9 atoms, 324 k-points, bands at 48 k-points): 18 s on 4 vCPUs (AMD EPYC).", "r²SCAN single point with band energies, 2 runs (9 atoms, 324 k-points): 10 s (bands at 126 k-points) and 16 s (bands at 320 k-points) on 16 vCPUs (AMD EPYC).", "BoltzTraP2, band interpolation and Boltzmann transport, 2 runs (9 atoms, 5 bands): 4 s (48 irreducible k-points) and 4 s (126 irreducible k-points) on 4 vCPUs (AMD EPYC).", "Together these used 8.7 vCPU-minutes."]}}